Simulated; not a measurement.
{"formula": "Pb4(BO3)2(SO4)", "space_group": "P2_1/c", "property": "spin–orbit splittings at the band edges", "method": {"name": "r²SCAN with spin–orbit coupling", "program": "dft", "known_error": "In our tests on 11 semiconductors with no atom heavier than tellurium, r²SCAN's split-off energies were typically 5% under the measured ones (in Carrier and Wei, arXiv:cond-mat/0403409), while its gaps are usually too narrow, and its spin splittings have had only one test against measurement (Sakano et al., arXiv:1205.3005)."}, "notes": ["The bands, and so the gap, were made self-consistent with spin–orbit coupling, with no atom moved.", "The crystal has an inversion, which with time reversal keeps every level twofold, so no band's spins are split.", "Coordinates of k are in the reciprocal axes of the conventional cell.", "The remaining notes are on the crystal's structure and ground state.", "The gap in r²SCAN is typically 20 to 30% too narrow, by our tests.", "With spin–orbit coupling a gap in r²SCAN is usually too narrow, so it needn't be nearer the real one than the gap without."], "caution": "The crystal's structure or ground state is in some doubt; see the notes after the results.", "structure": {"cell": {"a": 6.983, "b": 15.913, "c": 9.572, "beta": 109.64}, "sites": [["Pb", "4e", 0.0023, 0.1816, 0.4241], ["Pb", "4e", 0.138, 0.062, 0.7944], ["Pb", "4e", 0.35, 0.0682, 0.2014], ["Pb", "4e", 0.4535, 0.6718, 0.9118], ["B", "4e", 0.2044, 0.2447, 0.2267], ["B", "4e", 0.267, 0.5025, 1.0003], ["S", "4e", 0.289, 0.6326, 0.5109], ["O", "4e", 0.0594, 0.2015, 0.7439], ["O", "4e", 0.0925, 0.5961, 0.5051], ["O", "4e", 0.1819, 0.5095, 0.8475], ["O", "4e", 0.2316, 0.0676, 0.5736], ["O", "4e", 0.257, 0.2445, 0.1014], ["O", "4e", 0.2835, 0.1828, 0.3337], ["O", "4e", 0.2983, 0.7236, 0.5514], ["O", "4e", 0.3173, 0.624, 0.3649], ["O", "4e", 0.3904, 0.5667, 0.0764], ["O", "4e", 0.4569, 0.5898, 0.6287]], "relaxed_in": "r²SCAN", "starting_structure": "a measured one from the Crystallography Open Database"}, "values": {"r²SCAN_gap_without_the_coupling_eV": 3.49, "r²SCAN_gap_with_the_coupling_eV": 3.23, "valence_top_at": "zone-boundary point k = (0, 0.5, 0.5)", "conduction_bottom_at": "Γ", "valence_spin_splitting_meV": 0, "valence_spin_splitting_coefficient_α_eV_Å": 0, "conduction_spin_splitting_meV": 0, "conduction_spin_splitting_coefficient_α_eV_Å": 0}, "measured": ["Measured: band gap 4.03 eV (monoclinic)."], "ground_state": {"method": "r²SCAN", "program": "dft", "energy_above_hull_meV_per_atom": 2, "magnetic_order": "none"}, "notes_on_the_results": {"notes": ["Without the coupling, neither edge is a threefold level that lies clear of the other bands, so no split-off energy is given.", "The remaining notes are on the crystal's structure and ground state.", "The ground state's band edges weren't searched for again with spin–orbit coupling, so its gap with that may be too wide."]}, "run_times": {"this_property": ["r²SCAN+SOC single point with band energies (68 atoms, 12 k-points, with a search for the band edges over many further k-points): 4.4 min on 16 vCPUs (Intel Xeon)."]}}